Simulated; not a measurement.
{"formula": "ScPt5", "space_group": "C2/m", "property": "Bader charges", "method": {"name": "r²SCAN, with Bader's analysis of the density", "program": "our DFT code", "known_error": "In our tests on over 100 crystals, our DFT code's and VASP's mean charges of an element differed by 0.01 e in the median, and by about 0.3 e at most, in perchlorates, where our DFT code's match a calculation with all the electrons."}, "notes": ["Sites are numbered by element in the order of the structure's list, and are given only where an element's atoms differ by 0.05 e or more.", "A Bader charge is not an oxidation state: in a salt it's usually smaller, and in an alloy it also counts how the atoms share the space.", "Our own script averages the atoms' charges, and gives any maximum of the density on a bond between two like atoms of a non-metal or metalloid to those atoms.", "Electrons between the atoms, as in an electride, count as an atom's unless the density has a maximum there.", "The values leave out spin–orbit coupling."], "caution": "The crystal's structure or ground state is in some doubt; see the notes after the results.", "values": {"mean_charges_e": {"Sc": 1.71, "Pt": -0.34}, "charges_of_unlike_sites_e": {"Pt1": -0.27, "Pt2": -0.42, "Pt3": -0.3}, "mean_basin_volumes_Å3": {"Sc": 9.0, "Pt": 17.0}}, "structure": {"cell": {"a": 8.915, "b": 3.976, "c": 5.583, "beta": 108.02}, "sites": [["Sc", "2a", 0, 0, 0], ["Pt", "2c", 0, 0, 0.5], ["Pt", "4i", 0.3326, 0, 0.1719], ["Pt", "4i", 0.3366, 0, 0.6726]], "relaxed_in": "r²SCAN", "starting_structure": "a calculated one from the Alexandria database"}, "ground_state": {"method": "r²SCAN", "program": "our DFT code", "energy_above_hull_meV_per_atom": 51, "magnetic_order": "none"}, "notes_on_the_results": {"notes": ["The remaining notes are on the crystal's structure and ground state.", "Another structure of this formula, one from Alexandria in space group Cmmm, lies 45 meV per atom below the crystal."]}, "run_times": {"this_property": ["Our DFT code, r²SCAN single point with Bader charges (6 atoms, 972 k-points): 50 s on 4 vCPUs (Intel Xeon)."]}}